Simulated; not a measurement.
{"formula": "CaMnTi(PO4)3", "space_group": "Cc", "property": "effective masses", "method": {"name": "r²SCAN+U without spin–orbit coupling or phonons, as the bare bands' conductivity masses, averaged over each edge's carriers at 300 K", "program": "The DFT code and BoltzTraP2 26.3.1", "known_error": "We have no test on magnets, whose masses depend strongly on the functional and the U."}, "notes": ["A carrier's mass is the harmonic mean over directions.", "The distance to the next band is the least at one k-point, among the states within 0.1 eV of the edge.", "A density-of-states mass is that of one band with both spins which would hold as many carriers.", "The moments are held in their order, which a real crystal may have lost at 300 K. Another order, even of nearly the same energy, can halve or double a heavy mass.", "These masses can depend strongly on the U, and with the same U two codes differed by a quarter in one of our tests. Real carriers in such a crystal may hop as small polarons, which are left out.", "Coordinates of k are in the reciprocal axes of the conventional cell.", "The remaining notes are on the crystal's structure and ground state.", "In our tests on oxides, the gap in r²SCAN with a U missed measured ones by 0.5 eV on average, and was about as often too wide as too narrow.", "r²SCAN+U can choose the wrong magnetic order, or give one to a crystal that really has none.", "With a U, an order of the d orbitals can distort a crystal far more than it really does."], "caution": "Some of these results are doubtful; see the notes after them.", "values": {"electron_mass_mₑ": 1.3, "electron_masses_by_direction_mₑ": {"normal to the bc plane": 0.78, "along c": 2.0, "along b": 2.0}, "electron_density_of_states_mass_mₑ": 0.9, "effective_density_of_conduction_states_at_300_K_per_cm3": 2.2e+19, "conduction_bottom_at": "zone-boundary point k = (1, 0, 0)", "distance_to_the_next_conduction_band_of_its_spin_eV": 0.59, "distance_to_the_conduction_bottom_of_the_other_spin_eV": 1.09, "hole_mass_mₑ": 2.3, "hole_masses_by_direction_mₑ": {"at 5° from the normal to the bc plane": 1.4, "at 5° from c": 3.4, "along b": 3.5}, "hole_density_of_states_mass_mₑ": 2.0, "effective_density_of_valence_states_at_300_K_per_cm3": 6.9e+19, "valence_top_at": "zone-boundary point k = (1, 0, 0)", "distance_to_the_next_valence_band_of_its_spin_eV": 0.35, "distance_to_the_valence_top_of_the_other_spin_eV": 0.92}, "structure": {"cell": {"a": 14.721, "b": 8.629, "c": 8.736, "beta": 123.98}, "sites": [["Ca", "4a", 0, 0.2443, 0], ["Mn", "4a", 0.1394, 0.2443, 0.4341], ["Ti", "4a", 0.3457, 0.2515, 0.0526], ["P", "4a", 0.0957, 0.3924, 0.7338], ["P", "4a", 0.2445, 0.0448, 0.2479], ["P", "4a", 0.3866, 0.3956, 0.7403], ["O", "4a", 0.0032, 0.3118, 0.7381], ["O", "4a", 0.083, 0.4335, 0.2304], ["O", "4a", 0.0902, 0.3471, 0.5607], ["O", "4a", 0.1673, 0.1537, 0.2646], ["O", "4a", 0.1719, 0.0385, 0.5678], ["O", "4a", 0.2027, 0.3343, 0.9118], ["O", "4a", 0.2834, 0.3355, 0.5692], ["O", "4a", 0.3079, 0.064, 0.917], ["O", "4a", 0.3319, 0.145, 0.2486], ["O", "4a", 0.3928, 0.3554, 0.9187], ["O", "4a", 0.393, 0.4255, 0.2392], ["O", "4a", 0.4836, 0.3268, 0.7438]], "relaxed_in": "r²SCAN+U (U = 1.7 eV on Mn and 1.4 eV on Ti)", "starting_structure": "a calculated one from the Materials Project"}, "ground_state": {"method": "r²SCAN+U", "program": "dft", "energy_above_hull_meV_per_atom": 15, "magnetic_order": "ferromagnetic"}, "notes_on_the_results": {"notes": ["The gap of these bands, 0.97 eV, is well under HSE06's, 2.56, but HSE06 can overstate the gaps of such compounds, so either may be the nearer.", "The remaining notes are on the crystal's structure and ground state.", "The crystal's relaxation began in space group R3c with 36 atoms in the primitive cell, and didn't keep that symmetry.", "The gap depends on the magnetic order: on the k-points of the final runs in r²SCAN+U, an order with opposed spins at +3.6 meV per Mn has a gap about 0.4 eV wider than the given order's."]}, "run_times": {"this_property": ["r²SCAN+U single point with band energies, 5 runs (36 atoms, 120 k-points, spin-polarised): from 1.8 min (bands at 39 k-points) to 4.5 min (bands at 320 k-points) on 16 vCPUs (AMD EPYC), summing to 19 min.", "BoltzTraP2, band interpolation and Boltzmann transport (36 atoms, 4 bands, 535 irreducible k-points): 4 s on 4 vCPUs (AMD EPYC).", "Together these used 5.0 vCPU-hours."]}}